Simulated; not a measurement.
{"formula": "CrFe4Pt", "space_group": "F-43m", "property": "electric field gradients and quadrupole couplings", "method": {"name": "r²SCAN", "program": "dft", "known_error": "In our tests on 74 crystals, none a known magnet or with a U, 83 quadrupole couplings lay typically 10% from the measured ones, but small ones can be far off, and in four salts with nearly degenerate d orbitals Fe's Mössbauer splittings were mostly 1.6 to 3 times too large."}, "notes": ["The gradients are for atoms at rest. Vzz is the tensor's principal value of largest size.", "Spin–orbit coupling is left out, which can move the gradients at and beside Pt. In our tests it moved some heavy elements' by next to nothing, and Bi's in Bi₂Se₃ by over half.", "The gradients are those of the magnetic state, whose order, uneven filling of the orbitals or slight distortion can give a site a gradient or an asymmetry that the structure's symmetry forbids. Where it makes a site's atoms differ, the largest is given.", "The remaining notes are on the crystal's structure and ground state.", "r²SCAN puts the magnetic metals Cr, Fe and Co too low in energy beside many of their compounds, so one that has been made can seem unstable, most of all where that element is among its competing phases.", "r²SCAN can give a metal moments that are too large, or that the real one lacks, and can choose the wrong order."], "structure": {"cell": {"a": 6.759}, "sites": [["Cr", "4a", 0, 0, 0], ["Fe", "16e", 0.625, 0.625, 0.625], ["Pt", "4c", 0.25, 0.25, 0.25]], "relaxed_in": "r²SCAN", "starting_structure": "a calculated one from the Alexandria database"}, "values": {"sites": {"Cr": {"Vzz_1e21_V_per_m2": 0.0}, "Fe": {"Vzz_1e21_V_per_m2": -9.62, "asymmetry": 0.0, "Vzz_axis": "along ⟨111⟩"}, "Pt": {"Vzz_1e21_V_per_m2": 0.0}}}, "ground_state": {"method": "r²SCAN", "program": "dft", "energy_above_hull_meV_per_atom": 93, "magnetic_order": "ferrimagnetic"}, "notes_on_the_results": {"notes": ["Among the atoms of Fe, Vzz lies along 4 different directions.", "By Löwdin's projections, Fe's d orbitals hold 6.76 electrons, and dxy + dx²−y² − (dxz + dyz)/2 − dz² is −0.26, with z along the axis of Vzz. These counts move charge from anions to cations, so they compare only between sites with like neighbours, and to about 0.03 electron. A positive imbalance makes Vzz more positive, but uneven p orbitals, which aren't counted, often outweigh it."]}, "run_times": {"this_property": ["r²SCAN single point with electric field gradients, 2 runs (6 atoms, spin-polarised): 63 s (13×13×13 k-mesh) and 1.8 min (17×17×17 k-mesh) on 4 vCPUs (AMD EPYC).", "r²SCAN single point (6 atoms, 11×11×11 k-mesh, spin-polarised): 45 s on 4 vCPUs (AMD EPYC).", "Together these used 14 vCPU-minutes."]}}